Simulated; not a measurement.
{"formula": "La4SbAsTe2", "space_group": "P2/m", "property": "Mössbauer parameters", "of": {"nucleus": "121Sb"}, "method": {"name": "r²SCAN+rVV10", "program": "dft", "known_error": "In our tests its isomer shifts missed 16 measured ones by 0.5 mm/s on average, and its quadrupole couplings missed 83 measured ones of various elements, three of them Sb's, by 10% in the median."}, "notes": ["The parameters are for atoms at rest. Velocities are for the γ ray of 37.13 keV. The coupling is eQVzz, for the ground level's tabulated quadrupole moment Q of −543 mb (Stone, IAEA, INDC(NDS)-0833, 2021).", "The isomer shift is against InSb, from the density at the nucleus by a straight line that is fitted to the measured shifts of 16 sites. In our tests that line put InSb itself at +0.47 mm/s, and not at zero. How well it ranks similar crystals hasn't been tested.", "Spin–orbit coupling is left out, which can move the gradients at and beside Sb and Te. In our tests it moved some heavy elements' by next to nothing, and Bi's in Bi₂Se₃ by over half."], "structure": {"cell": {"a": 7.833, "b": 4.507, "c": 7.907, "beta": 109.14}, "sites": [["La", "2m", 0.2665, 0, 0.7717], ["La", "2n", 0.2547, 0.5, 0.235], ["Sb", "1a", 0, 0, 0], ["As", "1e", 0.5, 0.5, 0], ["Te", "1f", 0, 0.5, 0.5], ["Te", "1g", 0.5, 0, 0.5]], "relaxed_in": "r²SCAN+rVV10", "starting_structure": "a calculated one from the Alexandria database"}, "values": {"sites": {"Sb": {"isomer_shift_mm_per_s": 1.19, "quadrupole_coupling_mm_per_s": -0.67, "Vzz_1e21_V_per_m2": 1.52, "asymmetry": 0.01, "Vzz_axis": "at 54° to its shortest bond (to La)"}}}, "ground_state": {"method": "r²SCAN+rVV10", "program": "dft", "energy_above_hull_meV_per_atom": 11, "magnetic_order": "none"}, "notes_on_the_results": {"notes": ["By Löwdin's projections, Sb's valence shell holds 1.50 s and 3.87 p electrons, of which the p orbital along the axis of Vzz holds 1.30 electrons, and the two across it 1.29 each on average. These counts move charge from anions to cations, so they compare only between sites with like neighbours, and to about 0.03 electron. In our tests an imbalance of under 0.2 electron followed the gradient poorly. In a few test crystals an s electron was worth about −19 mm/s of shift, and a p electron +1."]}, "run_times": {"this_property": ["r²SCAN+rVV10 single point with electric field gradients, 2 runs (8 atoms): 30 s (686 k-points) and 46 s (1,458 k-points) on 16 vCPUs (AMD EPYC).", "r²SCAN+rVV10 single point (8 atoms, 336 k-points): 13 s on 16 vCPUs (AMD EPYC).", "Together these used 24 vCPU-minutes."]}}